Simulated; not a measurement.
{"formula": "V12CrGe3", "space_group": "Pmmm", "property": "electric field gradients and quadrupole couplings", "method": {"name": "r²SCAN", "program": "dft", "known_error": "In our tests on 74 crystals, none a known magnet or with a U, 83 quadrupole couplings lay typically 10% from the measured ones, but small ones can be far off, and in four salts with nearly degenerate d orbitals Fe's Mössbauer splittings were mostly 1.6 to 3 times too large."}, "notes": ["The gradients are for atoms at rest. Vzz is the tensor's principal value of largest size. A coupling is the size of eQVzz/h, for the isotope's tabulated quadrupole moment Q (Stone, IAEA, INDC(NDS)-0833, 2021). A site's number counts its element's sites in the structure's order.", "The gradients are those of the magnetic state, whose order, uneven filling of the orbitals or slight distortion can give a site a gradient or an asymmetry that the structure's symmetry forbids. Where it makes a site's atoms differ, the largest is given. An NQR line leaves out the hyperfine field of that order, which would split it.", "The remaining notes are on the crystal's structure and ground state.", "r²SCAN puts the magnetic metals Cr, Fe and Co too low in energy beside many of their compounds, so one that has been made can seem unstable, most of all where that element is among its competing phases.", "r²SCAN can give a metal moments that are too large, or that the real one lacks, and can choose the wrong order."], "caution": "Some of these results are doubtful; see the notes after them.", "values": {"sites": {"V1": {"Vzz_1e21_V_per_m2": -3.66, "asymmetry": 0.12, "Vzz_axis": "along b", "isotope": "51V", "quadrupole_coupling_size_MHz": 4.61, "highest_NQR_line_MHz": 0.986}, "V2": {"Vzz_1e21_V_per_m2": 2.3, "asymmetry": 0.29, "Vzz_axis": "along a (towards a neighbouring V)", "isotope": "51V", "quadrupole_coupling_size_MHz": 2.89, "highest_NQR_line_MHz": 0.614}, "V3": {"Vzz_1e21_V_per_m2": -5.1, "asymmetry": 0.78, "Vzz_axis": "along a", "isotope": "51V", "quadrupole_coupling_size_MHz": 6.41, "highest_NQR_line_MHz": 1.29}, "V4": {"Vzz_1e21_V_per_m2": 0.55, "asymmetry": 0.91, "Vzz_axis": "along b", "isotope": "51V", "quadrupole_coupling_size_MHz": 0.69, "highest_NQR_line_MHz": 0.135}, "V5": {"Vzz_1e21_V_per_m2": -2.3, "asymmetry": 0.9, "Vzz_axis": "along c", "isotope": "51V", "quadrupole_coupling_size_MHz": 2.89, "highest_NQR_line_MHz": 0.565}, "Cr": {"Vzz_1e21_V_per_m2": -0.78, "asymmetry": 0.41, "isotope": "53Cr", "quadrupole_coupling_size_MHz": 2.83, "highest_NQR_line_MHz": 1.45}, "Ge1": {"Vzz_1e21_V_per_m2": 0.7, "asymmetry": 0.32, "isotope": "73Ge", "quadrupole_coupling_size_MHz": 3.31, "highest_NQR_line_MHz": 0.548}, "Ge2": {"Vzz_1e21_V_per_m2": 0.4, "asymmetry": 0.25, "isotope": "73Ge", "quadrupole_coupling_size_MHz": 1.87, "highest_NQR_line_MHz": 0.311}}}, "structure": {"cell": {"a": 4.715, "b": 4.738, "c": 9.443}, "sites": [["V", "2i", 0.2563, 0, 0], ["V", "2j", 0.2505, 0, 0.5], ["V", "2r", 0, 0.5, 0.1193], ["V", "2r", 0, 0.5, 0.372], ["V", "4v", 0.5, 0.2572, 0.246], ["Cr", "1f", 0.5, 0.5, 0], ["Ge", "1h", 0.5, 0.5, 0.5], ["Ge", "2q", 0, 0, 0.2504]], "relaxed_in": "r²SCAN", "starting_structure": "a calculated one from the Alexandria database"}, "ground_state": {"method": "r²SCAN", "program": "dft", "energy_above_hull_meV_per_atom": 5, "magnetic_order": "ferrimagnetic"}, "notes_on_the_results": {"notes": ["By Löwdin's projections, V1's d orbitals hold 4.02 electrons, and dxy + dx²−y² − (dxz + dyz)/2 − dz² is +0.06, with z along the axis of Vzz; V2's d orbitals hold 4.06 electrons, and dxy + dx²−y² − (dxz + dyz)/2 − dz² is −0.13, with z along the axis of Vzz; V3's d orbitals hold 4.05 electrons, and dxy + dx²−y² − (dxz + dyz)/2 − dz² is +0.05, with z along the axis of Vzz. These counts move charge from anions to cations, so they compare only between sites with like neighbours, and to about 0.03 electron. A positive imbalance makes Vzz more positive, but uneven p orbitals, which aren't counted, often outweigh it.", "At Cr, Ge1 and Ge2, a coarser mesh of k-points may change the gradient by up to a quarter, or by 0.04 × 10²¹ V/m² where it is small.", "Where the asymmetry is near 1, Vzz's sign and axis say little."]}, "run_times": {"this_property": ["r²SCAN single point with electric field gradients, 2 runs (16 atoms, spin-polarised): 92 s (448 k-points) and 3.0 min (900 k-points) on 16 vCPUs (AMD EPYC).", "r²SCAN single point (16 atoms, 448 k-points, spin-polarised): 1.7 min on 16 vCPUs (AMD EPYC).", "Together these used 1.7 vCPU-hours."]}}